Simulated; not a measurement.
{"formula": "TaNbZn4", "space_group": "F-43m", "property": "plasma frequency and Fermi velocity", "method": {"name": "r²SCAN", "program": "The DFT code and BoltzTraP2 26.3.1", "known_error": "In our tests on 28 metals, its plasma frequencies missed the measured ones by 13% in the median and were mostly too high, most of all in the magnets Fe and FeSn, at 1.7 and 2.6 times the measured."}, "notes": ["BoltzTraP2 interpolated the bands from 84 irreducible k-points. The sums over the Fermi surface are at 300 K, without spin–orbit coupling. The plasma frequency is Drude's, unscreened. All electrons are taken to have one mean free path λ, which isn't calculated. Correlations that make electrons heavier are left out."], "values": {"plasma_frequency_eV": 4.03, "rms_fermi_velocity_1e5_m_per_s": 4.95, "resistivity_times_mean_free_path_1e-16_ohm_m2": 15.6}, "structure": {"cell": {"a": 7.053}, "sites": [["Ta", "4a", 0, 0, 0], ["Nb", "4c", 0.25, 0.25, 0.25], ["Zn", "16e", 0.625, 0.625, 0.625]], "relaxed_in": "r²SCAN", "starting_structure": "a calculated one from the Alexandria database"}, "ground_state": {"method": "r²SCAN", "program": "dft", "energy_above_hull_meV_per_atom": 2, "magnetic_order": "none"}, "notes_on_the_results": {"notes": ["On their own k-mesh, these sums have 0.37 states per eV and atom at the Fermi level."]}, "run_times": {"this_property": ["r²SCAN single point with band energies, 3 runs (6 atoms, 8×8×8 k-mesh): from 8 s (bands at 45 k-points) to 28 s (bands at 320 k-points) on 4 vCPUs (AMD EPYC), summing to 56 s.", "BoltzTraP2, band interpolation and Boltzmann transport, 2 runs (6 atoms, 4 bands): 6 s (45 irreducible k-points) and 6 s (84 irreducible k-points) on 4 vCPUs (AMD EPYC).", "Together these used 4.5 vCPU-minutes."]}}